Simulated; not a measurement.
{"formula": "LaIr5", "space_group": "P6/mmm", "property": "surface energy and work function", "of": {"face": "(0 0 0 1)", "termination": "half a plane of LaIr2, with 3 Ir at 2.15 Å beneath it as cut"}, "method": {"name": "r²SCAN on a slab", "program": "dft", "known_error": "In our r²SCAN tests, work functions were 0.2 eV too low on average and up to 0.7 (37 faces of 16 crystals), and five elements' mean surface energies within 21% of measurement; compounds' are untested."}, "notes": ["The surface stress is rough: in our test on one face of a metal, it went from 0.8 to 1.9 N/m with the mesh and the thickness.", "The cut leaves half of one plane on each side, and a face that ends in a whole plane can have very different values.", "The cut breaks 36.3 La–Ir (3.09 to 3.43 Å) and 28.2 Ir–Ir (2.65 to 3.09 Å) bonds per nm², for the two new faces together.", "The slab is bare and stoichiometric. A learned potential (PET-OMat) chose its cut and starting positions, from which r²SCAN relaxed it, with its middle held. A reconstruction may have been missed, and no other thickness was tried.", "The values leave out spin–orbit coupling.", "The remaining notes are on the crystal's structure and ground state.", "A real form can lie above another if it is made at high pressure or temperature. DFT can also misrank two forms, as r²SCAN puts rutile above anatase, and hcp Co above bcc."], "caution": "Some of these results are doubtful; see the notes after them.", "structure": {"cell": {"a": 5.353, "c": 4.303}, "sites": [["La", "1a", 0, 0, 0], ["Ir", "2c", "1/3", "2/3", 0], ["Ir", "3g", 0.5, 0, 0.5]], "relaxed_in": "r²SCAN", "starting_structure": "a measured one from the Crystallography Open Database", "slab": {"atoms": 48, "thickness_A": 17.2, "surface_cell": {"a": 5.35, "b": 9.27, "gamma": 90.0}}}, "values": {"surface_energy_J_per_m2": 2.33, "work_function_eV": 3.78, "tensile_surface_stress_averaged_over_directions_N_per_m": 3.3, "outer_atoms_move_out_from_slab_middle_A": {"La": -0.45, "Ir": -0.07}}, "ground_state": {"method": "r²SCAN", "program": "dft", "energy_above_hull_meV_per_atom": 81, "magnetic_order": "none"}, "notes_on_the_results": {"notes": ["Relaxed in a learned potential, the crystal itself gains a little by distorting, which may have lowered this surface energy by up to 0.16 J/m².", "Another cut of this face gives 2.49 J/m², as the mean of its two sides.", "The remaining notes are on the crystal's structure and ground state.", "Another structure of this formula, one built by analogy with a form of LaCo₅, in space group Imma, lies 79 meV per atom below the crystal."]}, "run_times": {"this_property": ["The learned potential PET-OMat, first guess at the structure, which DFT may not use (6 atoms): 7 s on 4 vCPUs (AMD EPYC).", "The learned potential PET-OMat, screening and relaxations of candidate slabs, 3 runs (at most 112 atoms): from 60 s (1 face) to 5.5 min (12 faces) on 16 vCPUs, summing to 7.8 min.", "r²SCAN relaxation in a fixed cell, 5 runs (cell with vacuum): from 20 s (24 atoms, 49 k-points, 4 steps) to 2.1 min (48 atoms, 28 k-points, 7 steps) on 16 vCPUs (AMD EPYC), summing to 5.7 min.", "r²SCAN single point, 7 runs: from 18 s (12 atoms, 1,056 k-points) to 2.0 min (48 atoms, 66 k-points, cell with vacuum) on 16 vCPUs (AMD EPYC), summing to 6.0 min.", "r²SCAN single point, 3 runs (6 atoms): from 14 s (1,936 k-points) to 54 s (2,002 k-points) on 4 vCPUs (AMD EPYC), summing to 1.8 min.", "Together these used 5.3 vCPU-hours.", "These runs were for 5 cuts of its faces together."]}}